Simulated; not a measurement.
{"formula": "C7H6O4N3S2Cl", "space_group": "P1", "property": "orbital make-up of the electronic states", "method": {"name": "r²SCAN+rVV10, with Löwdin's projections of the states", "program": "our DFT code", "known_error": "In our tests on 61 crystals, our DFT code and VASP agreed within 0.05 eV on a centre and 1 point on a share nine times in ten, but another choice of orbitals often changes a share by 10 to 60% of itself, and typically moves a centre by 0.1 eV, or by 0.3 for an early metal's d and 0.7 for a metal's p."}, "notes": ["Our DFT code projects the states on free atoms' orbitals, made orthogonal by Löwdin's method, and our own script averages over energy, so counts and shares are approximate.", "A shell's centre is the mean energy of the middle 80% of its filled states, over all its element's atoms, and its marks are the means around their 10% and 90% points. Its count includes its share of the bonds, so a formally empty shell has one too.", "Energies are from the valence-band top, and states are counted down to −12 eV. A shell may have gaps between its marks, so its centre is a mean and needn't be a level. Weight in a distant band can pull a mark far out, and the centre too.", "The shares of the highest filled and the lowest empty state are means over any states that are degenerate with them. Those within 0.3 eV can differ, since a flatter band nearby can outweigh that state.", "The rest of the states lies in shells that aren't named, such as most elements' outer s, or in no orbital, as between the atoms.", "The remaining notes are on the crystal's structure and ground state.", "In a crystal of molecules, the gap in r²SCAN+rVV10 was typically 35 to 45% narrower than by G₀W₀ in our tests."], "caution": "Some of these results are doubtful; see the notes after them.", "structure": {"cell": {"a": 4.83, "b": 6.29, "c": 8.825, "alpha": 74.73, "beta": 84.07, "gamma": 80.82}, "sites": [["C", "1a", 0, 0, 0], ["C", "1a", 0.0694, 0.141, 0.8571], ["C", "1a", 0.1489, 0.7853, 0.0483], ["C", "1a", 0.289, 0.0697, 0.7587], ["C", "1a", 0.3702, 0.7164, 0.9514], ["C", "1a", 0.4387, 0.8566, 0.807], ["C", "1a", 0.5861, 0.1653, 0.5221], ["H", "1a", 0.0386, 0.8126, 0.3957], ["H", "1a", 0.26, 0.3701, 0.5893], ["H", "1a", 0.3742, 0.6904, 0.3608], ["H", "1a", 0.4848, 0.5506, 0.9882], ["H", "1a", 0.6304, 0.3015, 0.4222], ["H", "1a", 0.9589, 0.3083, 0.8228], ["O", "1a", 0.2361, 0.3855, 0.2257], ["O", "1a", 0.5713, 0.6163, 0.6038], ["O", "1a", 0.7652, 0.6024, 0.249], ["O", "1a", 0.9442, 0.6606, 0.7551], ["N", "1a", 0.1648, 0.6782, 0.3699], ["N", "1a", 0.3603, 0.211, 0.6164], ["N", "1a", 0.7545, 0.9785, 0.5402], ["S", "1a", 0.066, 0.5938, 0.2279], ["S", "1a", 0.6905, 0.7585, 0.6763], ["Cl", "1a", 0.7279, 0.1025, 0.1149]], "relaxed_in": "r²SCAN+rVV10", "starting_structure": "a measured one from the Crystallography Open Database"}, "values": {"filled_shells": {"C 2p": {"electrons_per_atom": 2.7, "centre_eV": -5.06, "lower_mark_eV": -9.8, "upper_mark_eV": -0.8}, "H 1s": {"electrons_per_atom": 0.6, "centre_eV": -6.66, "lower_mark_eV": -10.0, "upper_mark_eV": -3.4}, "O 2p": {"electrons_per_atom": 4.8, "centre_eV": -3.14, "lower_mark_eV": -6.7, "upper_mark_eV": -1.4}, "N 2p": {"electrons_per_atom": 3.8, "centre_eV": -4.75, "lower_mark_eV": -9.6, "upper_mark_eV": -0.9}, "S 3p": {"electrons_per_atom": 1.5, "centre_eV": -7.1, "lower_mark_eV": -10.0, "upper_mark_eV": -3.9}, "Cl 3p": {"electrons_per_atom": 5.0, "centre_eV": -2.81, "lower_mark_eV": -6.2, "upper_mark_eV": -0.9}}, "shares_within_0.3_eV_of_the_valence_band_top_percent": {"C 2p": 44, "N 2p": 36, "O 2p": 18, "Cl 3p": 2, "the rest": 1}, "shares_within_0.3_eV_of_the_conduction_band_bottom_percent": {"C 2p": 75, "N 2p": 12, "O 2p": 4, "S 3p": 2, "Cl 3p": 1, "the rest": 5}, "shares_of_the_highest_filled_state_percent": {"C 2p": 46, "N 2p": 38, "O 2p": 14, "the rest": 1}, "shares_of_the_lowest_empty_state_percent": {"C 2p": 74, "N 2p": 13, "O 2p": 3, "S 3p": 2, "Cl 3p": 2, "the rest": 5}}, "ground_state": {"method": "r²SCAN+rVV10", "program": "our DFT code", "energy_above_hull_meV_per_atom": 282, "magnetic_order": "none"}, "notes_on_the_results": {"notes": ["What a shell has below the lowest energy that is counted, as in the 2s bands of N, O and F, is left out, so its count can be short. That limit may run through a band here, so the marks and centres of S 3p may depend on it."]}, "run_times": {"this_property": ["Our DFT code, r²SCAN+rVV10 single point with density of states (23 atoms, 72 k-points, 756-point k-mesh for the density of states): 54 s on 16 vCPUs (AMD EPYC)."]}}